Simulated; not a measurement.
{"formula": "CrSi2", "space_group": "Fddd", "property": "elastic stiffness", "method": {"name": "r²SCAN, from the stresses under strains of about 1% with the atoms relaxed, at 0 K", "program": "dft", "known_error": "In our tests of r²SCAN on semiconductors and insulators without moments, the bulk modulus was typically 6% from the measured one (167 crystals), and the shear modulus 4%, mostly too high (57). The strained cells have tetrahedra with Blöchl's correction."}, "notes": ["The constants are the independent ones, in Voigt's notation, with x along a and y in the plane of a and b.", "The first three moduli are a polycrystal's, as Hill's means of Reuss's and Voigt's bounds, and they give the sound speeds and the Debye temperature. The hydrostatic bulk modulus is a single crystal's, in the limit of zero pressure. The minimum conductivity is Cahill's estimate of what vibrations alone would carry in the same solid fully disordered, at high temperature, and isn't the crystal's.", "An elastically stable crystal can still have unstable vibrations.", "The remaining notes are on the crystal's structure and ground state.", "r²SCAN puts the magnetic metals Cr, Fe and Co too low in energy beside many of their compounds, so one that has been made can seem unstable, most of all where that element is among its competing phases.", "In an intermetallic compound, boride, carbide or silicide of a transition metal, the gap in r²SCAN can be too wide as well as too narrow."], "caution": "The crystal's structure or ground state is in some doubt; see the notes after the results.", "structure": {"origin_choice": 2, "cell": {"a": 4.349, "b": 7.585, "c": 8.412}, "sites": [["Cr", "8a", 0.125, 0.125, 0.125], ["Si", "16f", 0.125, 0.4575, 0.125]], "relaxed_in": "r²SCAN", "starting_structure": "a calculated one from the Alexandria database"}, "values": {"bulk_modulus_GPa": 216, "shear_modulus_GPa": 156, "young_modulus_GPa": 377, "poisson_ratio": 0.21, "elastically_stable": true, "elastic_constants_GPa": {"C11": 498, "C12": 58.0, "C13": 134, "C22": 368, "C23": 171, "C33": 364, "C44": 154, "C55": 182, "C66": 185}, "density_g_per_cm3": 5.18, "hydrostatic_bulk_modulus_GPa": 216, "bulk_modulus_bounds_GPa": [216, 217], "shear_modulus_bounds_GPa": [150, 162], "universal_anisotropy_index": 0.41, "bulk_over_shear_modulus": 1.39, "young_moduli_along_x_y_z_GPa": [449, 288, 261], "linear_compressibilities_along_x_y_z_per_TPa": [1.43, 1.87, 1.34], "longitudinal_sound_speed_km_per_s": 9.05, "transverse_sound_speed_km_per_s": 5.49, "mean_sound_speed_km_per_s": 6.06, "debye_temperature_K": 798, "minimum_lattice_thermal_conductivity_W_per_m_K": 2.2}, "measured": ["Measured on CrSi2 (P6222): Debye temperature 793 K (single crystal, from elastic constants, from the single-crystal elastic constants of Nakamura).", "Measured on CrSi2 (P6222): Poisson's ratio 0.16 (single crystal).", "Measured on CrSi2 (P6222): Young's modulus 354.6 GPa (single crystal).", "Measured on CrSi2 (P6222): Young's modulus 354.6 GPa.", "Measured on CrSi2 (P6222): bulk modulus 172 GPa (single crystal).", "Measured on CrSi2 (C40, P6222): density 4910 kg/m³.", "Measured on CrSi2 (P6222): density 5 g/cm³ (300 K).", "Measured on CrSi2 (P6222): density 4.98 g/cm³ (300 K).", "Measured on CrSi2 (P6222): shear modulus 153.3 GPa (single crystal).", "Measured on CrSi2 (P6222): shear modulus 147 GPa."], "ground_state": {"method": "r²SCAN", "program": "dft", "energy_above_hull_meV_per_atom": 63, "magnetic_order": "none"}, "notes_on_the_results": {"notes": ["The remaining notes are on the crystal's structure and ground state.", "The crystal lies 63 meV per atom above another structure of this formula, one from the Materials Project in space group I4/mmm.", "Another structure of this formula, a measured one (COD 1532201) in space group P6_422, lies 42 meV per atom below the crystal."]}, "run_times": {"this_property": ["r²SCAN relaxation in a fixed cell for the elastic constants, 6 runs (6 atoms, 16×16×16 k-mesh): from 18 s (3 steps) to 21 s (4 steps) on 16 vCPUs (AMD EPYC), summing to 2.0 min."]}}